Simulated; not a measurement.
{"series": "Core levels after adsorption of thiophene on bare silicides and aluminides", "what_changes": "the compound", "about": "These values are gathered from the members' own records, and the series may have further members that aren't given here. A pair of members is compared in the methods that have both. The methods disagree on it if two put it in opposite orders, each by more than any stated margin, and it's otherwise too close to tell if one is within that margin. Signs are counted likewise. A percentage is null where the mean size is within the margin. Agreement between methods doesn't show that they're right.", "quantities": [{"quantity": "S 2p3/2 binding energy from the Fermi level, in eV", "methods_and_checks": ["Plane-wave PAW DFT in VASP 6.6.1, as the difference of total energies with and without a core hole, corrected on a surface for the hole's periodic images. Each functional takes the same structure, which r²SCAN+rVV10 in our DFT code relaxed, mostly from a learned potential's proposal. Each element's binding energies are tied to one measured line, so the functionals' agreement on their size shows little, and it's their changes between members that test them. The runs have a frozen core, and on our test molecules r²SCAN's 2p shifts of Al, Si, P and S were on average 6 to 7% larger than all-electron PySCF's, by up to 0.6 eV, and some metals' were off by as large a share or more. A small shift whose initial- and final-state parts nearly cancel can be off by a larger one. A member with unlike atoms of an element gives the sort that its note names. Unless the quantity names an element, that atom can be of another element from one member to the next, as the one that binds comes first. Outside metals each face has its own zero, its vacuum level, so a change of binding energy between faces includes that of their potentials, and spectra wouldn't show it as it stands. Members can differ in their site and coverage, and their own records have the known errors."], "members": [{"member": "bare C54-TiSi₂(001)", "note": "2p3/2 of S in thiophene, bonded to 2 C, and to Ti of the surface; its sort is unchecked against measurements", "r²SCAN": 163.31, "RPBE": 163.32, "PBEsol": 163.38}, {"member": "bare CoSi₂(111), ending in a Si–Co–Si trilayer", "note": "2p3/2 of S in thiophene, bonded to 2 C, and to Co of the surface; its sort is unchecked against measurements", "r²SCAN": 163.45, "RPBE": 163.51, "PBEsol": 163.56}, {"member": "bare NiSi(010), in the setting Pnma, whose b is the shortest axis", "note": "2p3/2 of S in thiophene, bonded to 2 C, and to Si of the surface; its sort is unchecked against measurements", "r²SCAN": 163.62, "RPBE": 163.61, "PBEsol": 163.65}, {"member": "bare NiAl(110)", "note": "2p3/2 of S in thiophene, bonded to 2 C, and to Ni of the surface; its sort is unchecked against measurements", "r²SCAN": 163.12, "RPBE": 163.19, "PBEsol": 163.24}, {"member": "bare RuAl(110)", "note": "2p3/2 of S in thiophene, bonded to 2 C, and to Ru and Al of the surface; its sort is unchecked against measurements", "r²SCAN": 163.1, "RPBE": 163.14, "PBEsol": 163.19}], "agreement": {"margin": 0.1, "all methods": {"on_each_member's_sign": {"agree": 5, "disagree": 0}, "on_each_pair's_order": {"agree": 8, "disagree": 0, "too_close_to_tell": 2}}, "RPBE against r²SCAN": {"on_each_member's_sign": {"agree": 5, "disagree": 0}, "on_each_pair's_order": {"agree": 8, "disagree": 0, "too_close_to_tell": 2}, "mean_difference": 0.034, "mean_absolute_difference_as_percent_of_the_mean_size": 0.0, "mean_absolute_difference_in_changes_between_members_as_percent_of_their_mean_size": 15.3}, "PBEsol against r²SCAN": {"on_each_member's_sign": {"agree": 5, "disagree": 0}, "on_each_pair's_order": {"agree": 8, "disagree": 0, "too_close_to_tell": 2}, "mean_difference": 0.084, "mean_absolute_difference_as_percent_of_the_mean_size": 0.1, "mean_absolute_difference_in_changes_between_members_as_percent_of_their_mean_size": 16.1}}}, {"quantity": "shift from free thiophene's S bonded to 2 C, in eV", "methods_and_checks": ["Plane-wave PAW DFT in VASP 6.6.1, as the difference of total energies with and without a core hole, corrected on a surface for the hole's periodic images. Each functional takes the same structure, which r²SCAN+rVV10 in our DFT code relaxed, mostly from a learned potential's proposal. Each element's binding energies are tied to one measured line, so the functionals' agreement on their size shows little, and it's their changes between members that test them. The runs have a frozen core, and on our test molecules r²SCAN's 2p shifts of Al, Si, P and S were on average 6 to 7% larger than all-electron PySCF's, by up to 0.6 eV, and some metals' were off by as large a share or more. A small shift whose initial- and final-state parts nearly cancel can be off by a larger one. A member with unlike atoms of an element gives the sort that its note names. Unless the quantity names an element, that atom can be of another element from one member to the next, as the one that binds comes first. Outside metals each face has its own zero, its vacuum level, so a change of binding energy between faces includes that of their potentials, and spectra wouldn't show it as it stands. Members can differ in their site and coverage, and their own records have the known errors."], "members": [{"member": "bare C54-TiSi₂(001)", "note": "2p3/2 of S in thiophene, bonded to 2 C, and to Ti of the surface; counted from free thiophene's S bonded to 2 C; its sort is unchecked against measurements", "r²SCAN": -2.77, "RPBE": -2.8, "PBEsol": -2.67}, {"member": "bare CoSi₂(111), ending in a Si–Co–Si trilayer", "note": "2p3/2 of S in thiophene, bonded to 2 C, and to Co of the surface; counted from free thiophene's S bonded to 2 C; its sort is unchecked against measurements", "r²SCAN": -1.1, "RPBE": -1.22, "PBEsol": -1.13}, {"member": "bare NiSi(010), in the setting Pnma, whose b is the shortest axis", "note": "2p3/2 of S in thiophene, bonded to 2 C, and to Si of the surface; counted from free thiophene's S bonded to 2 C; its sort is unchecked against measurements", "r²SCAN": -1.5, "RPBE": -1.63, "PBEsol": -1.51}, {"member": "bare NiAl(110)", "note": "2p3/2 of S in thiophene, bonded to 2 C, and to Ni of the surface; counted from free thiophene's S bonded to 2 C; its sort is unchecked against measurements", "r²SCAN": -1.9, "RPBE": -1.98, "PBEsol": -1.85}, {"member": "bare RuAl(110)", "note": "2p3/2 of S in thiophene, bonded to 2 C, and to Ru and Al of the surface; counted from free thiophene's S bonded to 2 C; its sort is unchecked against measurements", "r²SCAN": -1.99, "RPBE": -2.06, "PBEsol": -1.91}], "agreement": {"margin": 0.1, "all methods": {"on_each_member's_sign": {"agree": 5, "disagree": 0}, "on_each_pair's_order": {"agree": 9, "disagree": 0, "too_close_to_tell": 1}}, "RPBE against r²SCAN": {"on_each_member's_sign": {"agree": 5, "disagree": 0}, "on_each_pair's_order": {"agree": 9, "disagree": 0, "too_close_to_tell": 1}, "mean_difference": -0.086, "mean_absolute_difference_as_percent_of_the_mean_size": 4.6, "mean_absolute_difference_in_changes_between_members_as_percent_of_their_mean_size": 6.5}, "PBEsol against r²SCAN": {"on_each_member's_sign": {"agree": 5, "disagree": 0}, "on_each_pair's_order": {"agree": 9, "disagree": 0, "too_close_to_tell": 1}, "mean_difference": 0.038, "mean_absolute_difference_as_percent_of_the_mean_size": 2.9, "mean_absolute_difference_in_changes_between_members_as_percent_of_their_mean_size": 9.1}}}, {"quantity": "C 1s binding energy from the Fermi level, in eV", "methods_and_checks": ["Plane-wave PAW DFT in VASP 6.6.1, as the difference of total energies with and without a core hole, corrected on a surface for the hole's periodic images. Each functional takes the same structure, which r²SCAN+rVV10 in our DFT code relaxed, mostly from a learned potential's proposal. Each element's binding energies are tied to one measured line, so the functionals' agreement on their size shows little, and it's their changes between members that test them. The runs have a frozen core, and on our test molecules r²SCAN's 2p shifts of Al, Si, P and S were on average 6 to 7% larger than all-electron PySCF's, by up to 0.6 eV, and some metals' were off by as large a share or more. A small shift whose initial- and final-state parts nearly cancel can be off by a larger one. A member with unlike atoms of an element gives the sort that its note names. Unless the quantity names an element, that atom can be of another element from one member to the next, as the one that binds comes first. Outside metals each face has its own zero, its vacuum level, so a change of binding energy between faces includes that of their potentials, and spectra wouldn't show it as it stands. Members can differ in their site and coverage, and their own records have the known errors."], "members": [{"member": "bare C54-TiSi₂(001)", "note": "1s of C in thiophene, bonded to H, C and S, and to Si of the surface; its sort is unchecked against measurements", "r²SCAN": 284.7, "RPBE": 284.68, "PBEsol": 284.78}, {"member": "bare CoSi₂(111), ending in a Si–Co–Si trilayer", "note": "1s of C in thiophene, bonded to H, C and S, and to Si of the surface; its sort is unchecked against measurements", "r²SCAN": 284.5, "RPBE": 284.54, "PBEsol": 284.64}, {"member": "bare NiSi(010), in the setting Pnma, whose b is the shortest axis", "note": "1s of C in thiophene, bonded to H, C and S, and to Si of the surface; its sort is unchecked against measurements", "r²SCAN": 284.85, "RPBE": 284.85, "PBEsol": 284.97}, {"member": "bare NiAl(110)", "note": "1s of C in thiophene, bonded to H and 2 C, and to Ni of the surface; its sort is unchecked against measurements", "r²SCAN": 284.39, "RPBE": 284.41, "PBEsol": 284.53}, {"member": "bare RuAl(110)", "note": "1s of C in thiophene, bonded to H, C and S, and to Ru of the surface; its sort is unchecked against measurements", "r²SCAN": 284.23, "RPBE": 284.28, "PBEsol": 284.41}]}, {"quantity": "shift from free thiophene's C bonded to H, C and S, in eV", "methods_and_checks": ["Plane-wave PAW DFT in VASP 6.6.1, as the difference of total energies with and without a core hole, corrected on a surface for the hole's periodic images. Each functional takes the same structure, which r²SCAN+rVV10 in our DFT code relaxed, mostly from a learned potential's proposal. Each element's binding energies are tied to one measured line, so the functionals' agreement on their size shows little, and it's their changes between members that test them. The runs have a frozen core, and on our test molecules r²SCAN's 2p shifts of Al, Si, P and S were on average 6 to 7% larger than all-electron PySCF's, by up to 0.6 eV, and some metals' were off by as large a share or more. A small shift whose initial- and final-state parts nearly cancel can be off by a larger one. A member with unlike atoms of an element gives the sort that its note names. Unless the quantity names an element, that atom can be of another element from one member to the next, as the one that binds comes first. Outside metals each face has its own zero, its vacuum level, so a change of binding energy between faces includes that of their potentials, and spectra wouldn't show it as it stands. Members can differ in their site and coverage, and their own records have the known errors."], "members": [{"member": "bare C54-TiSi₂(001)", "note": "1s of C in thiophene, bonded to H, C and S, and to Si of the surface; counted from free thiophene's C bonded to H, C and S; its sort is unchecked against measurements", "r²SCAN": -2.26, "RPBE": -2.29, "PBEsol": -2.2}, {"member": "bare CoSi₂(111), ending in a Si–Co–Si trilayer", "note": "1s of C in thiophene, bonded to H, C and S, and to Si of the surface; counted from free thiophene's C bonded to H, C and S; its sort is unchecked against measurements", "r²SCAN": -0.92, "RPBE": -1.04, "PBEsol": -0.98}, {"member": "bare NiSi(010), in the setting Pnma, whose b is the shortest axis", "note": "1s of C in thiophene, bonded to H, C and S, and to Si of the surface; counted from free thiophene's C bonded to H, C and S; its sort is unchecked against measurements", "r²SCAN": -1.15, "RPBE": -1.25, "PBEsol": -1.12}, {"member": "bare NiAl(110)", "note": "1s of C in thiophene, bonded to H, C and S, and to Al of the surface; counted from free thiophene's C bonded to H, C and S; its sort is unchecked against measurements", "r²SCAN": -2.04, "RPBE": -2.1, "PBEsol": -1.97}, {"member": "bare RuAl(110)", "note": "1s of C in thiophene, bonded to H, C and S, and to Ru of the surface; counted from free thiophene's C bonded to H, C and S; its sort is unchecked against measurements", "r²SCAN": -1.74, "RPBE": -1.77, "PBEsol": -1.61}], "agreement": {"margin": 0.1, "all methods": {"on_each_member's_sign": {"agree": 5, "disagree": 0}, "on_each_pair's_order": {"agree": 10, "disagree": 0}}, "RPBE against r²SCAN": {"on_each_member's_sign": {"agree": 5, "disagree": 0}, "on_each_pair's_order": {"agree": 10, "disagree": 0}, "mean_difference": -0.068, "mean_absolute_difference_as_percent_of_the_mean_size": 4.2, "mean_absolute_difference_in_changes_between_members_as_percent_of_their_mean_size": 7.0}, "PBEsol against r²SCAN": {"on_each_member's_sign": {"agree": 5, "disagree": 0}, "on_each_pair's_order": {"agree": 10, "disagree": 0}, "mean_difference": 0.046, "mean_absolute_difference_as_percent_of_the_mean_size": 4.3, "mean_absolute_difference_in_changes_between_members_as_percent_of_their_mean_size": 11.8}}}, {"quantity": "shift from free thiophene's C bonded to H and 2 C, in eV", "methods_and_checks": ["Plane-wave PAW DFT in VASP 6.6.1, as the difference of total energies with and without a core hole, corrected on a surface for the hole's periodic images. Each functional takes the same structure, which r²SCAN+rVV10 in our DFT code relaxed, mostly from a learned potential's proposal. Each element's binding energies are tied to one measured line, so the functionals' agreement on their size shows little, and it's their changes between members that test them. The runs have a frozen core, and on our test molecules r²SCAN's 2p shifts of Al, Si, P and S were on average 6 to 7% larger than all-electron PySCF's, by up to 0.6 eV, and some metals' were off by as large a share or more. A small shift whose initial- and final-state parts nearly cancel can be off by a larger one. A member with unlike atoms of an element gives the sort that its note names. Unless the quantity names an element, that atom can be of another element from one member to the next, as the one that binds comes first. Outside metals each face has its own zero, its vacuum level, so a change of binding energy between faces includes that of their potentials, and spectra wouldn't show it as it stands. Members can differ in their site and coverage, and their own records have the known errors."], "members": [{"member": "bare C54-TiSi₂(001)", "note": "1s of C in thiophene, bonded to H and 2 C, and to Ti of the surface; counted from free thiophene's C bonded to H and 2 C; its sort is unchecked against measurements", "r²SCAN": -2.37, "RPBE": -2.42, "PBEsol": -2.29}, {"member": "bare CoSi₂(111), ending in a Si–Co–Si trilayer", "note": "1s of C in thiophene, bonded to H and 2 C; counted from free thiophene's C bonded to H and 2 C; its sort is unchecked against measurements", "r²SCAN": -0.93, "RPBE": -1.07, "PBEsol": -0.99}, {"member": "bare NiSi(010), in the setting Pnma, whose b is the shortest axis", "note": "1s of C in thiophene, bonded to H and 2 C, and to Si of the surface; counted from free thiophene's C bonded to H and 2 C; its sort is unchecked against measurements", "r²SCAN": -1.28, "RPBE": -1.35, "PBEsol": -1.22}, {"member": "bare NiAl(110)", "note": "1s of C in thiophene, bonded to H and 2 C, and to Ni of the surface; counted from free thiophene's C bonded to H and 2 C; its sort is unchecked against measurements", "r²SCAN": -1.23, "RPBE": -1.33, "PBEsol": -1.18}, {"member": "bare RuAl(110)", "note": "1s of C in thiophene, bonded to H and 2 C, and to Ru of the surface; counted from free thiophene's C bonded to H and 2 C; its sort is unchecked against measurements", "r²SCAN": -1.58, "RPBE": -1.6, "PBEsol": -1.44}], "agreement": {"margin": 0.1, "all methods": {"on_each_member's_sign": {"agree": 5, "disagree": 0}, "on_each_pair's_order": {"agree": 9, "disagree": 0, "too_close_to_tell": 1}}, "RPBE against r²SCAN": {"on_each_member's_sign": {"agree": 5, "disagree": 0}, "on_each_pair's_order": {"agree": 9, "disagree": 0, "too_close_to_tell": 1}, "mean_difference": -0.076, "mean_absolute_difference_as_percent_of_the_mean_size": 5.1, "mean_absolute_difference_in_changes_between_members_as_percent_of_their_mean_size": 9.0}, "PBEsol against r²SCAN": {"on_each_member's_sign": {"agree": 5, "disagree": 0}, "on_each_pair's_order": {"agree": 9, "disagree": 0, "too_close_to_tell": 1}, "mean_difference": 0.054, "mean_absolute_difference_as_percent_of_the_mean_size": 5.3, "mean_absolute_difference_in_changes_between_members_as_percent_of_their_mean_size": 13.3}}}, {"quantity": "shift from the substrate's own line, of a surface atom that the species has changed, in eV", "methods_and_checks": ["Plane-wave PAW DFT in VASP 6.6.1, as the difference of total energies with and without a core hole, corrected on a surface for the hole's periodic images. Each functional takes the same structure, which r²SCAN+rVV10 in our DFT code relaxed, mostly from a learned potential's proposal. Each element's binding energies are tied to one measured line, so the functionals' agreement on their size shows little, and it's their changes between members that test them. The runs have a frozen core, and on our test molecules r²SCAN's 2p shifts of Al, Si, P and S were on average 6 to 7% larger than all-electron PySCF's, by up to 0.6 eV, and some metals' were off by as large a share or more. A small shift whose initial- and final-state parts nearly cancel can be off by a larger one. A member with unlike atoms of an element gives the sort that its note names. Unless the quantity names an element, that atom can be of another element from one member to the next, as the one that binds comes first. Outside metals each face has its own zero, its vacuum level, so a change of binding energy between faces includes that of their potentials, and spectra wouldn't show it as it stands. Members can differ in their site and coverage, and their own records have the known errors."], "members": [{"member": "bare C54-TiSi₂(001)", "note": "2p3/2 of surface Ti bonded to 8 Si, and to S of the species; its sort is unchecked against measurements", "r²SCAN": 0.52, "RPBE": 0.47, "PBEsol": 0.47}, {"member": "bare CoSi₂(111), ending in a Si–Co–Si trilayer", "note": "2p3/2 of surface Co bonded to 7 Si, and to S of the species; its sort is unchecked against measurements", "r²SCAN": -0.06, "RPBE": -0.06, "PBEsol": -0.05}, {"member": "bare NiSi(010), in the setting Pnma, whose b is the shortest axis", "note": "2p3/2 of surface Ni bonded to 4 Si, and to 2 C of the species; its sort is unchecked against measurements", "r²SCAN": -0.51, "RPBE": -0.48, "PBEsol": -0.48}, {"member": "bare NiAl(110)", "note": "2p3/2 of surface Ni bonded to 6 Al and 3 Ni, and to 2 C of the species; its sort is unchecked against measurements", "r²SCAN": 0.18, "RPBE": 0.15, "PBEsol": 0.14}, {"member": "bare RuAl(110)", "note": "3d5/2 of surface Ru bonded to 6 Al and 4 Ru, and to C of the species; its sort is unchecked against measurements", "r²SCAN": 0.16, "RPBE": 0.14, "PBEsol": 0.14}], "agreement": {"margin": 0.1, "all methods": {"on_each_member's_sign": {"agree": 4, "disagree": 0, "too_close_to_tell": 1}, "on_each_pair's_order": {"agree": 9, "disagree": 0, "too_close_to_tell": 1}}, "RPBE against r²SCAN": {"on_each_member's_sign": {"agree": 4, "disagree": 0, "too_close_to_tell": 1}, "on_each_pair's_order": {"agree": 9, "disagree": 0, "too_close_to_tell": 1}, "mean_difference": -0.014, "mean_absolute_difference_as_percent_of_the_mean_size": 9.1, "mean_absolute_difference_in_changes_between_members_as_percent_of_their_mean_size": 8.3}, "PBEsol against r²SCAN": {"on_each_member's_sign": {"agree": 4, "disagree": 0, "too_close_to_tell": 1}, "on_each_pair's_order": {"agree": 9, "disagree": 0, "too_close_to_tell": 1}, "mean_difference": -0.014, "mean_absolute_difference_as_percent_of_the_mean_size": 10.5, "mean_absolute_difference_in_changes_between_members_as_percent_of_their_mean_size": 9.1}}}]}